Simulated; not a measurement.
{"formula": "CaScAgAu", "space_group": "F-43m", "property": "orbital make-up of the electronic states", "method": {"name": "r²SCAN, with Löwdin's projections of the states", "program": "our DFT code", "known_error": "In our tests on 61 crystals, our DFT code and VASP agreed within 0.05 eV on a centre and 1 point on a share nine times in ten, but another choice of orbitals often changes a share by 10 to 60% of itself, and typically moves a centre by 0.1 eV, or by 0.3 for an early metal's d and 0.7 for a metal's p."}, "notes": ["Our DFT code projects the states on free atoms' orbitals, made orthogonal by Löwdin's method, and our own script averages over energy, so counts and shares are approximate.", "A shell's centre is the mean energy of the middle 80% of its filled states, over all its element's atoms, and its marks are the means around their 10% and 90% points. Its count includes its share of the bonds, so a formally empty shell has one too.", "Energies are from the Fermi level, and states are counted down to −12 eV, or −17 for Sc 3d. A shell may have gaps between its marks, so its centre is a mean and needn't be a level. Weight in a distant band can pull a mark far out, and the centre too.", "Densities of states are of both spins, and are converged to about 5%, except beside narrow peaks and in dips. Those at the Fermi level are averaged over about 0.1 eV, so beside a steep edge they take in its tail.", "The rest of the states lies in shells that aren't named, such as most elements' outer s, or in no orbital, as between the atoms. Most metals' empty p shells aren't projected on, so their neighbours' counts and shares take in part of that weight.", "The empty d shell of Ca is projected on for the shares, and not for the counts.", "The d shells of Ca and Sc are wide enough to take in part of the neighbours' states, so their weight in the filled states and at the Fermi level can be too high.", "These states are calculated without spin–orbit coupling, which would split Au 5d."], "structure": {"cell": {"a": 6.998}, "sites": [["Ca", "4a", 0, 0, 0], ["Sc", "4b", 0.5, 0.5, 0.5], ["Ag", "4c", 0.25, 0.25, 0.25], ["Au", "4d", 0.75, 0.75, 0.75]], "relaxed_in": "r²SCAN", "starting_structure": "a calculated one from the Alexandria database"}, "values": {"filled_shells": {"Sc 3d": {"electrons_per_atom": 1.9, "centre_eV": -1.7, "lower_mark_eV": -5.2, "upper_mark_eV": -0.2}, "Ag 4d": {"electrons_per_atom": 9.8, "centre_eV": -5.23, "lower_mark_eV": -5.7, "upper_mark_eV": -4.5}, "Au 5d": {"electrons_per_atom": 9.7, "centre_eV": -4.87, "lower_mark_eV": -5.5, "upper_mark_eV": -4.3}}, "states_at_the_fermi_level_per_eV_per_atom": 0.71, "mean_states_per_eV_per_atom_in_ranges_from_the_fermi_level": {"−1.5 to 0 eV": 0.47, "−0.3 to 0 eV": 0.71, "0 to 0.3 eV": 0.68, "0 to 1.5 eV": 0.95}, "shares_at_the_fermi_level_percent": {"Sc 3d": 42, "Ca 3d": 16, "Au 5d": 3, "Ag 4d": 2, "the rest": 37}, "states_at_the_fermi_level_per_eV_per_atom_of_its_element": {"Ca 3d": 0.44, "Sc 3d": 1.2, "Ag 4d": 0.059, "Au 5d": 0.083}}, "ground_state": {"method": "r²SCAN", "program": "our DFT code", "energy_above_hull_meV_per_atom": 95, "magnetic_order": "none"}, "notes_on_the_results": {"notes": ["Within 1.5 eV of the Fermi level the density of states, per eV and atom and averaged over about 0.1 eV, is highest (1.92) at +1.20 eV. Within 1.5 eV of the Fermi level it is lowest (0.19) at −1.40 eV."]}, "run_times": {"this_property": ["Our DFT code, r²SCAN single point with density of states, 2 runs (4 atoms, 9×9×9 k-mesh, 16×16×16 k-mesh for the density of states): 45 s each on 4 vCPUs (Intel Xeon).", "Of these, the runs added for the analysis of the shells (methods run: r²SCAN) used 3.0 vCPU-minutes.", "Of these, the runs added for the analysis of the Fermi level (methods run: r²SCAN) used 3.0 vCPU-minutes.", "A calculation may also rest on runs that weren't added for it."]}}